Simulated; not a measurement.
{"formula": "BaZr4(PO4)6", "space_group": "R-3", "property": "orbital make-up of the electronic states", "method": {"name": "r²SCAN, with Löwdin's projections of the states", "program": "our DFT code", "known_error": "In our tests on 61 crystals, our DFT code and VASP agreed within 0.05 eV on a centre and 1 point on a share nine times in ten, but another choice of orbitals often changes a share by 10 to 60% of itself, and typically moves a centre by 0.1 eV, or by 0.3 for an early metal's d and 0.7 for a metal's p."}, "notes": ["Our DFT code projects the states on free atoms' orbitals, made orthogonal by Löwdin's method, and our own script averages over energy, so counts and shares are approximate.", "A shell's centre is the mean energy of the middle 80% of its filled states, over all its element's atoms, and its marks are the means around their 10% and 90% points. Its count includes its share of the bonds, so a formally empty shell has one too.", "What a shell has below the lowest energy that is counted, as in the 2s bands of N, O and F, is left out, so its count can be short.", "Energies are from the valence-band top, and states are counted down to −12 eV, or −17 for Ba 5p. A shell may have gaps between its marks, so its centre is a mean and needn't be a level. Weight in a distant band can pull a mark far out, and the centre too.", "The shares of the highest filled and the lowest empty state are means over any states that are degenerate with them. Those within 0.3 eV can differ, since a flatter band nearby can outweigh that state.", "The rest of the states lies in shells that aren't named, such as most elements' outer s, or in no orbital, as between the atoms. Most metals' empty p shells aren't projected on, so their neighbours' counts and shares take in part of that weight.", "The empty d shell of Ba is projected on for the shares, and not for the counts.", "The d shell of Ba is wide enough to take in part of the neighbours' states, so its weight in the filled states can be too high.", "These states are calculated without spin–orbit coupling, which would split Ba 5p.", "The remaining notes are on the crystal's structure and ground state.", "The gap in r²SCAN is typically 20 to 30% too narrow, by our tests."], "structure": {"cell": {"a": 8.672, "c": 24.122}, "sites": [["Ba", "3a", 0, 0, 0], ["Zr", "6c", 0, 0, 0.1509], ["Zr", "6c", 0, 0, 0.3522], ["P", "18f", 0.0048, 0.2884, 0.7483], ["O", "18f", -0.0202, 0.1817, 0.8013], ["O", "18f", -0.0047, 0.813, 0.9073], ["O", "18f", 0.0733, 0.223, 0.7002], ["O", "18f", 0.0574, 0.2194, 0.3989]], "relaxed_in": "r²SCAN", "starting_structure": "a measured one from the Crystallography Open Database"}, "values": {"filled_shells": {"Ba 5p": {"electrons_per_atom": 6.0, "centre_eV": -10.44, "lower_mark_eV": -10.5, "upper_mark_eV": -9.4}, "Zr 4d": {"electrons_per_atom": 1.7, "centre_eV": -3.74, "lower_mark_eV": -7.1, "upper_mark_eV": -1.0}, "P 3p": {"electrons_per_atom": 1.0, "centre_eV": -4.86, "lower_mark_eV": -5.8, "upper_mark_eV": -2.3}, "O 2p": {"electrons_per_atom": 5.0, "centre_eV": -2.53, "lower_mark_eV": -6.0, "upper_mark_eV": -0.3}}, "shares_within_0.3_eV_of_the_valence_band_top_percent": {"O 2p": 98, "Zr 4d": 1, "the rest": 1}, "shares_within_0.3_eV_of_the_conduction_band_bottom_percent": {"Zr 4d": 79, "O 2p": 10, "P 3p": 5, "Ba 5d": 1, "the rest": 6}, "shares_of_the_highest_filled_state_percent": {"O 2p": 99, "the rest": 1}, "shares_of_the_lowest_empty_state_percent": {"Zr 4d": 73, "O 2p": 8, "P 3p": 6, "Ba 5d": 4, "the rest": 10}}, "ground_state": {"method": "r²SCAN", "program": "our DFT code", "energy_above_hull_meV_per_atom": 0, "magnetic_order": "none"}, "notes_on_the_results": {"notes": ["The highest energy at which Ba 5p holds most of the states is −10.40 eV, and the next band begins 2.20 eV above that."]}, "run_times": {"this_property": ["Our DFT code, r²SCAN single point with density of states, 2 runs (35 atoms, 4×4×4 k-mesh, 8×8×8 k-mesh for the density of states): 37 to 51 s each on 16 vCPUs (AMD EPYC).", "Of these, the runs added for the analysis of the shells used 14 vCPU-minutes.", "Of these, the runs added for the analysis of the band edges used 9.9 vCPU-minutes."]}}